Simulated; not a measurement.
{"material": "amorphous Si₆₆Mg₃₄ oxide", "nominal_atomic_percent": {"Mg": 12.78, "O": 62.41, "Si": 24.81}, "how_its_cells_were_made": "The learned potential PET-MAD-S 1.6 cooled 6 melts of about 101 atoms (starting temperature 3600 to 4200 K) at 79 to 91 K/ps, with its pressure corrected to DFT's, to 45% of their starting temperature, and then to 300 K in a few ps. VASP, in r²SCAN+rVV10 without spin, then relaxed each glass's atoms and volume at 0 K. Springs kept the hot anions from pairing. So fast a quench leaves more disorder than a real glass has, and the composition may really crystallise or unmix.", "cell": "Number 4 of 6. One cell's values scatter about the glass's.", "atoms_in_the_cell": {"Mg": 13, "O": 63, "Si": 25}, "structure": {"method": "A learned potential's quench, last relaxed in r²SCAN+rVV10 by our DFT code.", "cubic_cell_side_angstrom": 10.959, "positions_angstrom": {"Mg": [[0.34, 10.53, 8.25], [4.25, 2.92, 10.29], [2.37, 9.83, 2.95], [9.38, 1.35, 2.15], [4.99, 2.5, 4.96], [0.94, 2.61, 3.06], [9.86, 4.94, 6.97], [6.44, 0.83, 2.13], [2.5, 0.97, 8.48], [2.22, 7.03, 2.99], [4.05, 4.6, 2.52], [1.37, 4.45, 8.24], [5.8, 5.78, 0.64]], "O": [[0.43, 1.63, 1.43], [8.32, 1.54, 5.46], [8.73, 4.24, 5.63], [0.6, 5.98, 7.18], [9.79, 9.71, 9.08], [1.48, 10.24, 4.64], [6.4, 5.65, 6.76], [1.07, 1.07, 7.01], [5.13, 3.85, 8.35], [10.45, 5.08, 1.21], [2.83, 2.84, 2.53], [7.74, 9.39, 10.85], [7.69, 2.28, 1.6], [5.61, 10.54, 0.66], [9.41, 8.23, 3.19], [10.55, 2.96, 10.37], [2.81, 7.13, 10.68], [1.34, 4.97, 10.3], [2.25, 9.99, 7.98], [5.74, 4.04, 1.68], [4.06, 4.25, 4.48], [10.19, 5.8, 3.7], [0.06, 3.4, 7.08], [4.7, 1.78, 0.91], [10.03, 3.23, 3.02], [2.42, 7.85, 6.47], [4.86, 1.26, 3.43], [8.54, 6.48, 7.91], [9.52, 0.53, 0.1], [2.73, 3.06, 8.8], [5.07, 6.37, 2.45], [6.5, 3.06, 6.35], [3.99, 8.12, 8.55], [10.56, 10.57, 2.89], [8.42, 6.99, 5.36], [9.85, 5.25, 9.57], [5.38, 7.96, 10.78], [1.64, 3.27, 5.06], [3.01, 4.64, 6.87], [6.87, 3.17, 3.93], [1.02, 8.42, 2.45], [8.1, 4.89, 2.33], [3.98, 0.97, 9.76], [3.11, 0.23, 1.68], [3.4, 9.65, 10.73], [10.1, 9.04, 0.73], [5.74, 8.03, 4.58], [2.36, 5.53, 1.81], [9.6, 10.32, 5.26], [0.03, 7.66, 5.26], [6.84, 10.33, 5.44], [7.98, 0.23, 3.22], [3.93, 2.15, 6.58], [6.72, 8.23, 6.96], [6.34, 8.62, 2.14], [4.46, 9.53, 6.41], [0.06, 1.51, 4.7], [0.92, 0.75, 9.77], [7.75, 4.16, 8.5], [3.99, 4.81, 10.88], [3.67, 8.43, 3.04], [1.99, 5.94, 4.83], [7.32, 5.96, 10.42]], "Si": [[3.76, 3.33, 7.59], [0.03, 10.81, 4.5], [1.23, 6.89, 6.04], [7.8, 3.05, 5.28], [3.25, 8.94, 7.34], [8.16, 0.06, 4.81], [2.62, 5.61, 0.23], [5.9, 9.06, 5.83], [9.68, 4.72, 2.61], [10.75, 4.51, 10.71], [10.96, 1.42, 10.87], [7.11, 3.59, 2.32], [2.7, 4.5, 5.25], [6.34, 9.07, 0.59], [9.29, 9.9, 10.56], [5.18, 7.85, 3.06], [9.69, 7.19, 4.38], [0.65, 2.28, 6.08], [3.86, 8.24, 10.15], [8.27, 5.54, 9.27], [3.8, 1.62, 2.27], [6.48, 4.21, 7.5], [10.51, 9.02, 2.27], [7.5, 6.87, 6.69], [4.08, 0.15, 0.19]]}}, "density": {"method": "The volume that VASP's r²SCAN+rVV10 gave after the learned potential's quench.", "known_error": "It was 4% from the measured density (root mean square) in 45 oxide glasses and dense films.", "g_per_cm3": 2.56}, "thermal_conductivity": {"method": "Calculated by the harmonic theory of Allen and Feldman, in r²SCAN+rVV10 without spin, by our plane-wave PAW DFT code. That relaxed the cell's atoms again at its volume, to 0.003 eV/Å, and found its force constants by perturbation theory, at 500 eV and Γ. They were interpolated to 4×4×4 wavevectors, with the long-ranged forces of the Born charges. A mode's diffusivity sums its couplings to the others by the heat flux, and we gave that sum's delta function a Gaussian's standard deviation of 1.4 meV, which is four spacings of the lower half of the modes. The modes have Bose–Einstein statistics, and the structure is frozen at every temperature. Anharmonicity, the long free paths of sound waves, any electrons' heat and a film's interfaces are left out.", "known_error": "It usually reads low, and it failed its check on films. For about 55 bulk oxide glasses at room temperature, it gave a median 0.8 of the measured value, and 0.65 to 1.1 for eight in ten. About a quarter of those were measured as diffusivities, which we multiplied by our own heat capacities. For 19 oxide and nitride films the median was 0.8 too, but that range was 0.5 to 1.6, and it predicted the changes between one laboratory's films no better than assuming none. In–Zn and In–Ga–Zn oxides read 0.45 to 0.75, and no oxide of Hf or Zr could be checked. Other temperatures are nearly unchecked, and the cold values can be much lower still, as Si₃N₄'s was at 100 K.", "at_300_k_w_per_m_k": 0.984, "along_x_y_and_z_at_300_k_w_per_m_k": [1.05, 1.04, 0.87], "by_temperature_w_per_m_k": {"100 K": 0.462, "150 K": 0.669, "200 K": 0.812, "250 K": 0.912, "300 K": 0.984, "400 K": 1.08, "500 K": 1.14, "600 K": 1.17}}, "dielectric_response": {"method": "Perturbation theory in r²SCAN+rVV10 by our DFT code, on a shifted 2×2×2 mesh, with the ions' part from the harmonic modes at Γ. One soft mode can dominate that part in a cell.", "known_error": "These weren't themselves checked against measurements. In 356 oxide cells both constants were a median 2% above those of a method in VASP, whose static constant erred by about 25% against measured oxides. That one was 1.6 to 1.8 times too high for five of nine films with much La or Zr, and only 0.4 to 0.6 of the four highest measured constants, those of Nb₂O₅, SrTa₂O₆, LaLuO₃ and a bismuth borate.", "electronic_dielectric_constant": 2.39, "static_dielectric_constant": 5.24, "mean_born_charges_e": {"Mg": 2.03, "O": -1.65, "Si": 3.1}}, "run_times": ["r²SCAN+rVV10 relaxation, perturbation theory with a field and Allen–Feldman sums in our DFT code (101 atoms): 407 s on 16 vCPUs (AMD EPYC)."]}